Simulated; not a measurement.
{"formula": "Sn5TeSe4", "space_group": "I4", "property": "Bader charges", "method": {"name": "r²SCAN+rVV10, with Bader's analysis of the density", "program": "our DFT code", "known_error": "In our tests on over 100 crystals, our DFT code's and VASP's mean charges of an element differed by 0.01 e in the median, and by about 0.3 e at most, in perchlorates, where our DFT code's match a calculation with all the electrons."}, "notes": ["A Bader charge is not an oxidation state: in a salt it's usually smaller, and in an alloy it also counts how the atoms share the space.", "Our own script averages the atoms' charges, and gives any maximum of the density on a bond between two like atoms of a non-metal or metalloid to those atoms.", "The values leave out spin–orbit coupling.", "The remaining notes are on the crystal's structure and ground state.", "The ground state's two gaps alone don't show whether spin–orbit coupling has inverted the bands.", "With spin–orbit coupling a gap in r²SCAN+rVV10 is usually too narrow, unless the bands are inverted, so it needn't be nearer the real one than the gap without."], "caution": "The crystal's structure or ground state is in some doubt; see the notes after the results.", "structure": {"cell": {"a": 9.589, "c": 6.144}, "sites": [["Sn", "2a", 0, 0, 0], ["Sn", "8c", 0.1083, 0.3071, 0.5275], ["Te", "2a", 0, 0, 0.489], ["Se", "8c", 0.1074, 0.2948, 0.9859]], "relaxed_in": "r²SCAN+rVV10", "starting_structure": "a calculated one from the Alexandria database"}, "values": {"mean_charges_e": {"Sn": 0.86, "Te": -0.69, "Se": -0.9}, "mean_basin_volumes_Å3": {"Sn": 24.6, "Te": 36.1, "Se": 30.9}}, "ground_state": {"method": "r²SCAN+rVV10", "program": "our DFT code", "energy_above_hull_meV_per_atom": 44, "magnetic_order": "none"}, "notes_on_the_results": {"notes": ["The remaining notes are on the crystal's structure and ground state.", "In r²SCAN+rVV10, a gap as narrow as this crystal's is often half the real one, or less."]}, "run_times": {"this_property": ["Our DFT code, r²SCAN+rVV10 single point with Bader charges (10 atoms, 160 k-points): 44 s on 4 vCPUs (AMD EPYC)."]}}